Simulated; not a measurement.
{"formula": "RhV3S8", "space_group": "C2", "property": "Bader charges", "method": {"name": "r²SCAN+rVV10, with Bader's analysis of the density", "program": "our DFT code", "known_error": "In our tests on over 100 crystals, our DFT code's and VASP's mean charges of an element differed by 0.01 e in the median, and by about 0.3 e at most, in perchlorates, where our DFT code's match a calculation with all the electrons."}, "notes": ["Sites are numbered by element in the order of the structure's list, and are given only where an element's atoms differ by 0.05 e or more.", "A Bader charge is not an oxidation state: in a salt it's usually smaller, and in an alloy it also counts how the atoms share the space.", "Our own script averages the atoms' charges, and gives any maximum of the density on a bond between two like atoms of a non-metal or metalloid to those atoms.", "Electrons between the atoms, as in an electride, count as an atom's unless the density has a maximum there.", "The remaining notes are on the crystal's structure and ground state.", "r²SCAN+rVV10 can give a metal moments that are too large, or that the real one lacks, and can choose the wrong order."], "caution": "The crystal's structure or ground state is in some doubt; see the notes after the results.", "structure": {"cell": {"a": 11.338, "b": 6.522, "c": 7.067, "beta": 122.65}, "sites": [["Rh", "2a", 0, 0, 0], ["V", "2a", 0, 0.4399, 0], ["V", "4c", 0.2309, 0.2186, 0.0156], ["S", "4c", 0.0004, 0.23, 0.2616], ["S", "4c", 0.0166, 0.7249, 0.7945], ["S", "4c", 0.2462, 0.4616, 0.2426], ["S", "4c", 0.2464, 0.9539, 0.2341]], "relaxed_in": "r²SCAN+rVV10", "starting_structure": "a calculated one from the Alexandria database"}, "values": {"mean_charges_e": {"Rh": 0.51, "V": 1.57, "S": -0.65}, "charges_of_unlike_sites_e": {"S1": -0.64, "S2": -0.62, "S3": -0.74, "S4": -0.61}, "mean_basin_volumes_Å3": {"Rh": 13.4, "V": 8.5, "S": 22.6}}, "ground_state": {"method": "r²SCAN+rVV10", "program": "our DFT code", "energy_above_hull_meV_per_atom": 44, "magnetic_order": "ferromagnetic", "kind_of_order_is_decided_in_this_method": false}, "notes_on_the_results": {"notes": ["The remaining notes are on the crystal's structure and ground state.", "The crystal's relaxation began in space group R-3m with 12 atoms in the primitive cell, and didn't keep that symmetry.", "The magnetic order is undecided, since an order that lay near or below parallel spins in rougher runs has no final run on this structure.", "The ground state's bands, in r²SCAN+rVV10, touch or overlap only slightly, and that functional can close a real gap."]}, "run_times": {"this_property": ["Our DFT code, r²SCAN+rVV10 single point with Bader charges (24 atoms, 256 k-points, spin-polarised): 98 s on 16 vCPUs (AMD EPYC)."]}}